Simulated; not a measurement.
{"formula": "C10H17Cl3CuN4O", "space_group": "P-1", "property": "Bader charges", "method": {"name": "r²SCAN+rVV10, with Bader's analysis of the density", "program": "our DFT code", "known_error": "In our tests on over 100 crystals, our DFT code's and VASP's mean charges of an element differed by 0.01 e in the median, and by about 0.3 e at most, in perchlorates, where our DFT code's match a calculation with all the electrons."}, "notes": ["Sites are numbered by element in the order of the structure's list, and are given only where an element's atoms differ by 0.05 e or more.", "A Bader charge is not an oxidation state: in a salt it's usually smaller, and in an alloy it also counts how the atoms share the space.", "Our own script averages the atoms' charges, and gives any maximum of the density on a bond between two like atoms of a non-metal or metalloid to those atoms.", "The remaining notes are on the crystal's structure and ground state.", "r²SCAN binds monovalent Cu in halides too weakly against divalent Cu and the metal, by 0.3 to 0.5 eV for each Cu atom in our tests against measurement. So it makes the real CuCl, CuBr and CuI unstable, and halides with less Cu too stable.", "Without a U, the gap in r²SCAN+rVV10 of a compound with moments on an open d shell can be several times too narrow.", "r²SCAN+rVV10 can choose the wrong magnetic order, or give one to a crystal that really has none."], "values": {"mean_charges_e": {"N": -0.84, "H": 0.21, "Cu": 1.03, "C": 0.2, "O": -1.23, "Cl": -0.65}, "charges_of_unlike_sites_e": {"N1": -0.78, "N2": -0.86, "N3": -0.87, "N4": -0.87, "H1": 0.06, "H2": 0.54, "H3": 0.02, "H4": 0.06, "H5": 0.08, "H6": 0.05, "H7": 0.07, "H8": 0.51, "H9": 0.58, "H10": 0.08, "H11": 0.61, "H12": 0.03, "H13": 0.61, "H14": 0.08, "H15": 0.04, "H16": 0.07, "H17": 0.05, "C1": 0.52, "C2": 0.49, "C3": -0.01, "C4": -0.03, "C5": 0.02, "C6": 0.05, "C7": 0.46, "C8": 0.49, "C9": 0.0, "C10": -0.01}, "mean_basin_volumes_Å3": {"N": 12.0, "H": 5.5, "Cu": 12.3, "C": 9.6, "O": 19.2, "Cl": 30.9}}, "structure": {"cell": {"a": 8.241, "b": 10.512, "c": 10.617, "alpha": 101.89, "beta": 108.06, "gamma": 110.8}, "sites": [["N", "2i", 0.0523, 0.2475, 0.1956], ["N", "2i", 0.1384, 0.8263, 0.3772], ["N", "2i", 0.2133, 0.307, 0.1771], ["N", "2i", 0.3023, 0.8594, 0.4858], ["H", "2i", 0.0618, 0.3797, 0.937], ["H", "2i", 0.0815, 0.8994, 0.3718], ["H", "2i", 0.1251, 0.5639, 0.6431], ["H", "2i", 0.1415, 0.7357, 0.6382], ["H", "2i", 0.1809, 0.3079, 0.8533], ["H", "2i", 0.1985, 0.4841, 0.8632], ["H", "2i", 0.2749, 0.7232, 0.797], ["H", "2i", 0.2549, 0.2425, 0.1222], ["H", "2i", 0.3728, 0.9554, 0.5766], ["H", "2i", 0.3615, 0.1996, 0.4472], ["H", "2i", 0.3869, 0.9129, 0.2165], ["H", "2i", 0.4024, 0.4386, 0.6921], ["H", "2i", 0.4325, 0.1037, 0.7782], ["H", "2i", 0.4795, 0.6522, 0.2246], ["H", "2i", 0.4864, 0.6334, 0.5544], ["H", "2i", 0.4598, 0.1985, 0.322], ["H", "2i", 0.4779, 0.495, 0.1214], ["Cu", "2i", 0.1161, 0.9624, 0.881], ["C", "2i", 0.0254, 0.3573, 0.2579], ["C", "2i", 0.0693, 0.6915, 0.2863], ["C", "2i", 0.1037, 0.3735, 0.8486], ["C", "2i", 0.1384, 0.6675, 0.7031], ["C", "2i", 0.1739, 0.4903, 0.2789], ["C", "2i", 0.1947, 0.6351, 0.341], ["C", "2i", 0.2923, 0.4531, 0.2259], ["C", "2i", 0.3404, 0.745, 0.467], ["C", "2i", 0.4713, 0.5453, 0.2192], ["C", "2i", 0.4898, 0.2546, 0.4312], ["O", "2i", 0.5031, 0.0937, 0.7214], ["Cl", "2i", 0.0518, 0.9651, 0.6552], ["Cl", "2i", 0.1524, 0.9539, 0.1056], ["Cl", "2i", 0.3867, 0.1755, 0.9769]], "relaxed_in": "r²SCAN+rVV10", "starting_structure": "a measured one from the Crystallography Open Database"}, "ground_state": {"method": "r²SCAN+rVV10", "program": "our DFT code", "energy_above_hull_meV_per_atom": 202, "magnetic_order": "antiferromagnetic"}, "notes_on_the_results": {"notes": ["The basins leave out 5% of the cell, where the density is under 0.001 electrons per bohr³."]}, "run_times": {"this_property": ["Our DFT code, r²SCAN+rVV10 single point with Bader charges (72 atoms, 60 k-points, spin-polarised): 3.2 min on 16 vCPUs (AMD EPYC)."]}}